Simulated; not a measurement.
{"formula": "Rb3BiNp2O9", "space_group": "P-3m1", "property": "altermagnetism and spin splitting", "method": {"name": "r²SCAN+U (U = 1 eV on Np)", "program": "dft", "known_error": "Its classing of a given order agreed with a second analysis for all 137 antiferromagnets in our tests, so it is as sure as the calculated order and structure."}, "notes": ["In the calculated order, spins are opposed in all of the Np–Np pairs at 4.30 Å and in none at 6.13 Å. The real crystal's pattern can be another.", "The values leave out spin–orbit coupling.", "The remaining notes are on the crystal's structure and ground state.", "The moments on neptunium are the spins alone, without the orbital moment, which opposes the spin and is usually as large or larger. The real moments on neptunium, and their order, may be quite different, or they may vanish.", "With spin–orbit coupling a gap in r²SCAN+U is usually too narrow, so it needn't be nearer the real one than the gap without.", "r²SCAN+U can choose the wrong magnetic order, or give one to a crystal that really has none."], "structure": {"cell": {"a": 6.126, "c": 7.524}, "sites": [["Rb", "1a", 0, 0, 0], ["Rb", "2d", "1/3", "2/3", 0.3392], ["Bi", "1b", 0, 0, 0.5], ["Np", "2d", "1/3", "2/3", 0.8378], ["O", "3e", 0.5, 0, 0], ["O", "6i", 0.1779, 0.8221, 0.6834]], "relaxed_in": "r²SCAN+U (U = 1 eV on Np)", "starting_structure": "a calculated one from the Alexandria database"}, "values": {"is_altermagnet": false, "largest_spin_moment_within_a_sphere_μB": 1.11}, "ground_state": {"method": "r²SCAN+U", "program": "dft", "energy_above_hull_meV_per_atom": 20, "magnetic_order": "antiferromagnetic"}, "notes_on_the_results": {"notes": ["It isn't an altermagnet, since an inversion takes one spin's atoms to the other's, which makes the two spins' bands the same at every k-point. None of the orders that were searched is one."]}}